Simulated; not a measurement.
{"formula": "K6CuF12", "space_group": "R-3", "property": "orbital make-up of the electronic states", "method": {"name": "r²SCAN, with Löwdin's projections of the states", "program": "our DFT code", "known_error": "In our tests on 61 crystals, our DFT code and VASP agreed within 0.05 eV on a centre and 1 point on a share nine times in ten, but another choice of orbitals often changes a share by 10 to 60% of itself, and typically moves a centre by 0.1 eV, or by 0.3 for an early metal's d and 0.7 for a metal's p."}, "notes": ["Our DFT code projects the states on free atoms' orbitals, made orthogonal by Löwdin's method, and our own script averages over energy, so counts and shares are approximate.", "A shell's centre is the mean energy of the middle 80% of its filled states, over all its element's atoms, and its marks are the means around their 10% and 90% points. Its count includes its share of the bonds, so a formally empty shell has one too.", "What a shell has below the lowest energy that is counted, as in the 2s bands of N, O and F, is left out, so its count can be short.", "Energies are from the valence-band top, and states are counted down to −12 eV, or −17 for K 3p. A shell may have gaps between its marks, so its centre is a mean and needn't be a level. Weight in a distant band can pull a mark far out, and the centre too.", "The shares of the highest filled and the lowest empty state are means over any states that are degenerate with them. Those within 0.3 eV can differ, since a flatter band nearby can outweigh that state.", "The rest of the states lies in shells that aren't named, such as most elements' outer s, or in no orbital, as between the atoms. Most metals' empty p shells aren't projected on, so their neighbours' counts and shares take in part of that weight.", "The remaining notes are on the crystal's structure and ground state.", "r²SCAN can choose the wrong magnetic order, or give one to a crystal that really has none."], "caution": "The crystal's structure or ground state is in some doubt; see the notes after the results.", "structure": {"cell": {"a": 10.778, "c": 10.213}, "sites": [["K", "18f", 0.0574, 0.486, 0.3292], ["Cu", "3a", 0, 0, 0], ["F", "18f", 0.0328, 0.1606, 0.8959], ["F", "18f", 0.0668, 0.4938, 0.0618]], "relaxed_in": "r²SCAN", "starting_structure": "a calculated one from the Alexandria database"}, "values": {"filled_shells": {"K 3p": {"electrons_per_atom": 6.0, "centre_eV": -10.28, "lower_mark_eV": -10.4, "upper_mark_eV": -10.2}, "Cu 3d": {"electrons_per_atom": 8.7, "centre_eV": -2.89, "lower_mark_eV": -4.9, "upper_mark_eV": -0.5}, "F 2p": {"electrons_per_atom": 5.6, "centre_eV": -1.94, "lower_mark_eV": -3.6, "upper_mark_eV": -0.7}}, "shares_within_0.3_eV_of_the_valence_band_top_percent": {"F 2p": 70, "Cu 3d": 27, "the rest": 3}, "shares_within_0.3_eV_of_the_conduction_band_bottom_percent": {"F 2p": 97, "the rest": 3}, "shares_of_the_highest_filled_state_percent": {"F 2p": 71, "Cu 3d": 27, "the rest": 2}, "shares_of_the_lowest_empty_state_percent": {"F 2p": 94, "the rest": 6}, "other_spins_edge_below_the_valence_band_top_eV": 0.55, "other_spins_edge_above_the_conduction_band_bottom_eV": 5.65, "top_and_bottom_have_opposite_spins": true}, "ground_state": {"method": "r²SCAN", "program": "our DFT code", "energy_above_hull_meV_per_atom": 47, "magnetic_order": "ferromagnetic"}, "notes_on_the_results": {"notes": ["The highest energy at which K 3p holds most of the states is −10.10 eV, and the next band begins 5.05 eV above that.", "The remaining notes are on the crystal's structure and ground state.", "Without a U, the gap in r²SCAN of a compound with moments on an open d shell can be several times too narrow."]}, "run_times": {"this_property": ["Our DFT code, r²SCAN single point with density of states (19 atoms, 5×5×5 k-mesh, 8×8×8 k-mesh for the density of states, spin-polarised): 31 s on 16 vCPUs (AMD EPYC)."]}}